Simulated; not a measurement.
{"formula": "ZnSeO3·H2O", "space_group": "P2_1/c", "property": "large polarons", "method": {"name": "r²SCAN+rVV10, by Fröhlich's model and Feynman's solution of it, from the band masses, the Born charges and the vibrations at Γ, with the response to a field in r²SCAN", "program": "dft", "known_error": "In our tests on six simple semiconductors and halides, the electrons' coupling lay within 20% of the value that follows from measurements in five (listed by Devreese, arXiv:cond-mat/0004497) and was half of it in CuCl (whose measured phonon we took from memory), and holes, edges of d or f bands and compounds of Pb, Bi or Po weren't tested."}, "notes": ["Spin–orbit coupling is left out. Where an edge is made of the levels of Se, other than s levels, it can change that carrier's mass severalfold, and the other values change with the mass.", "Masses are in electron masses, at the polar phonons' energy from each band edge, and α is the Fröhlich coupling. The model leaves out short-range forces, which can trap a carrier whatever its α.", "Here k is in the reciprocal vectors of the cell that is given.", "The remaining notes are on the crystal's structure and ground state.", "The gap in r²SCAN+rVV10 is typically 20 to 30% too narrow, by our tests."], "caution": "Some of these results are doubtful; see the notes after them.", "values": {"electron_frohlich_coupling": 4.97, "electron_polaron_binding_meV": 318, "electron_polaron_mass_m_e": 17, "hole_frohlich_coupling": null, "hole_polaron_binding_meV": null, "hole_polaron_mass_m_e": null, "mean_longitudinal_polar_phonon_meV": 60}, "structure": {"cell": {"a": 4.746, "b": 12.821, "c": 7.254, "beta": 128.81}, "sites": [["Zn", "4e", 0.197, 0.2318, 0.3811], ["H", "4e", 0.2701, 0.6088, 0.9535], ["H", "4e", 0.442, 0.627, 0.2183], ["Se", "4e", 0.3792, 0.598, 0.614], ["O", "4e", 0.0435, 0.6286, 0.6215], ["O", "4e", 0.2663, 0.1764, 0.6677], ["O", "4e", 0.2932, 0.6718, 0.3833], ["O", "4e", 0.4993, 0.1101, 0.3863]], "relaxed_in": "r²SCAN+rVV10", "starting_structure": "a calculated one from the Materials Project"}, "ground_state": {"method": "r²SCAN+rVV10", "program": "dft", "energy_above_hull_meV_per_atom": 4, "magnetic_order": "none"}, "notes_on_the_results": {"notes": ["ε∞ is 3.19 and ε₀ is 7.02, and 1/ε∞ − 1/ε₀, as a mean over directions, is 0.169. The longitudinal polar modes that screen most lie between 23 and 108 meV. One mean stands for them only roughly.", "Electrons, at a point near k = (0.31, 0.01, −0.77): the conductivity mass is 4.5, and α uses ⟨√m⟩² = 3.4. Summed over the polar modes, α is 4.97, and with a mean phonon of 59 meV the length √(ħ/2mω) is 4.4 Å. The polaron is bound by 318 meV, and its mass is 17. So heavy a carrier, with so short a length, may really be a small polaron, which this model doesn't describe.", "Holes, at the zone-boundary point k = (0.5, 0, 0): the conductivity mass is 2.4, and α uses ⟨√m⟩² = 3.3. Summed over the polar modes, α is 4.93, and with a mean phonon of 60 meV the length √(ħ/2mω) is 4.4 Å. The polaron is bound by 320 meV, and its mass is 15. With the band's anisotropy, the coupling adds to the polaron's mass, to first order, as α = 6.45 would in a round band. By direction and band, the masses run from about 1.7 to 81 or more, so one mass stands for them only roughly. The polaron's mass is unsure, since at so strong a coupling it rises steeply with any error in α, and the carrier may trap itself. The conductivity mass and the polaron's mass are unsure, since they depend on how the band is interpolated and averaged between the calculated directions. None of these numbers for the holes counts as a value, since in r²SCAN+rVV10 another valley at a point near k = (0.39, 0, −0.68), or a flat stretch of the band, lies within 0.05 eV of their edge, and the model leaves that out.", "Each band within 0.12 eV of an edge is calculated out to 0.4 Å⁻¹ from it, and interpolated smoothly between the calculated directions. The conductivity mass is from the carriers' mean squared speed in those bands, by Boltzmann's weights. Their kT is set to two fifths of the phonons' energy, so that a parabolic band's current would be carried at that energy.", "For the coupling and the range of masses, a band is taken as a parabola in each direction, which understates α and the polaron's mass where it flattens further out. Where it doesn't reach the phonons' energy, the parabola is fitted where it comes nearest to that, and is rough. In the coupling, a split-off band counts by its Boltzmann factor at 300 K, or is left out if it's over 0.04 eV away and flat in some direction. A polaron's mass is the conductivity mass times the factor that Feynman's whole solution gives for the ellipsoid that best fits its band."]}, "run_times": {"this_property": ["r²SCAN+rVV10 finite-difference Γ-point phonons with their ground state (32 atoms, 30 k-points): 3.8 min on 16 vCPUs (AMD EPYC).", "r²SCAN DFPT permittivity and Born charges with their ground state (32 atoms, 30 k-points, further k-points of its own for the field's response): 31 s on 16 vCPUs (AMD EPYC).", "r²SCAN+rVV10 single point with band energies, 5 runs (32 atoms, 30 k-points): from 8 s (bands at 15 k-points) to 35 s (bands at 393 k-points) on 16 vCPUs, summing to 78 s.", "Together these used 90 vCPU-minutes."]}}